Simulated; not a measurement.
{"formula": "AgHI", "space_group": "C2/m", "property": "relaxed structure and formation energy", "method": {"name": "r²SCAN+rVV10", "program": "dft", "known_error": "On layered crystals in our tests, it missed measured formation enthalpies by 0.08 eV per atom and volumes by 1.9% on average. Its competing phases and elements may have used any of our builds. Put on one zero, their energies agreed within 0.13 meV per atom in nine of ten, but about one magnetic run in fifty ended in another state."}, "notes": ["The values with spin–orbit coupling rest on a further run, with no atom moved. All the others leave it out.", "The hull is built from a list of measured and predicted phases of these elements, in the same method. Most of those were relaxed by a learned potential and then loosely by DFT, which in a few left the potential's cell as it was.", "In our tests the cohesive energies of 22 transition metals missed by 0.4 eV per atom on average, and a compound carries its elements' errors in proportion.", "The formation energy leaves out zero-point energy, which matters with so much hydrogen.", "The formation energy is relative to fcc Ag, H₂ molecules and solid I₂.", "Our list of phases has no other structure of this formula, so none was compared.", "r²SCAN+rVV10 puts Cu's and Ag's filled d levels too high, so such a compound's gap is typically 1 to 2 eV too narrow, and can close.", "With spin–orbit coupling a gap in r²SCAN+rVV10 is usually too narrow, so it needn't be nearer the real one than the gap without."], "values": {"formation_energy_eV_per_atom": -0.163, "energy_above_hull_meV_per_atom": 17, "cohesive_energy_eV_per_atom": 2.48, "band_gap_eV": 2.56, "gap_is_direct": true, "least_direct_gap_eV": 2.56, "density_g_per_cm3": 5.0, "volume_Å3_per_atom": 26.1, "magnetic_order": "none", "formation_energy_with_spin_orbit_eV_per_atom": -0.155, "band_gap_with_spin_orbit_eV": 2.29, "least_direct_gap_with_spin_orbit_eV": 2.29, "dimensions_of_bonding": 2, "is_polar": false, "nearest_neighbours_Å": {"H–H": 0.74, "Ag–I": 2.86}, "neighbours": {"Ag": "4 I (1 at 2.86, 2 at 2.89 and 1 at 2.90 Å) and 3 Ag (1 at 2.97 and 2 at 2.99 Å) [AgI₄ tetrahedron, angles 100 to 118°]", "H": "1 H at 0.74 Å", "I": "4 Ag (1 at 2.86, 2 at 2.89 and 1 at 2.90 Å)"}, "lowest_mixture_of_other_formulas": [{"formula": "AgI", "space_group": "P6_3mc", "share_of_atoms": 0.667, "formation_energy_eV_per_atom": -0.269, "structure_is_from": "the Materials Project"}, {"formula": "H2", "space_group": "I4/mmm", "share_of_atoms": 0.333, "formation_energy_eV_per_atom": -0.004, "structure_is_from": "the Materials Project"}], "energy_above_that_mixture_meV_per_atom": 17}, "structure": {"cell": {"a": 7.681, "b": 4.455, "c": 9.502, "beta": 105.62}, "sites": [["Ag", "4i", 0.1385, 0, 0.4168], ["H", "4i", 0.0221, 0, 0.9696], ["I", "4i", 0.2446, 0, 0.7294]], "relaxed_in": "r²SCAN+rVV10", "before_relaxation": {"source": "a calculated one from the Alexandria database", "space_group": "C2/m", "cell": {"a": 7.876, "b": 4.562, "c": 9.773, "beta": 104.29}, "sites": [["Ag", "4i", 0.1384, 0, 0.4121], ["H", "4i", 0.0208, 0, 0.9693], ["I", "4i", 0.2356, 0, 0.7186]]}}, "notes_on_the_results": {"notes": ["DFT reaches this structure both by itself and after a learned potential has taken the relaxation's first steps. No distortion of lower symmetry was looked for, except any that an order of spins or orbitals brings, so the crystal may be unstable against one.", "Through its 4 I, Ag shares edges with 3 Ag, and corners with 6 Ag (Ag–I–Ag 100 to 101°).", "The strongest bonds, judged by their lengths, form layers and separate H₂ groups, and the shortest contact between those is H–I at 3.20 Å.", "No moments survive from a start with parallel spins.", "The band gap is direct, at the zone-boundary point k = (0, 0, 0.5). The valence bands are as high at Γ, to within 0.01 eV. Here k is in the reciprocal axes of the conventional cell."]}, "run_times": {"relaxation_and_ground_state": ["The learned potential PET-MAD, first guess at the structure, which DFT may not use (6 atoms): 8 s on 4 vCPUs (AMD EPYC).", "r²SCAN+rVV10 single point, 3 runs (6 atoms): from 6 s (42 k-points) to 8 s (64 k-points, spin-polarised) on 4 vCPUs (Intel Xeon), summing to 21 s.", "r²SCAN+rVV10 relaxation, 2 runs (6 atoms): 15 s (36 k-points, 7 steps) and 24 s (64 k-points, 14 steps) on 4 vCPUs (Intel Xeon).", "r²SCAN+rVV10 relaxation (6 atoms, 300 k-points, 2 steps): 5 s on 16 vCPUs (Intel Xeon).", "r²SCAN+rVV10 single point with band energies, 2 runs (6 atoms, 64 k-points): 5 s (bands at 21 k-points) and 16 s (bands at 133 k-points) on 4 vCPUs (Intel Xeon).", "r²SCAN+rVV10+SOC single point with band energies, 2 runs (6 atoms, 42 k-points): 5 s (bands at 12 k-points) and 10 s (with a search for the band edges over many further k-points) on 16 vCPUs (Intel Xeon).", "Together these used 11 vCPU-minutes."]}}